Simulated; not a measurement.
{"formula": "RbUPuO6", "space_group": "C2/m", "property": "magnetic ground state among collinear orders", "method": {"name": "r²SCAN+U (U = 1 eV on uranium and 1 eV on Pu)", "program": "dft", "known_error": "Our tests don't give its error for the magnetic order of a compound of Np or Pu, and it can choose the wrong order, or give one to a crystal that really has none."}, "notes": ["The moments are spins alone, and a site's is that within a sphere whose radius is about 0.4 of its atom's shortest bond.", "A label such as O2 counts that element's sites, in the structure's order.", "The values with spin–orbit coupling rest on a further run, with no atom moved and the spins started along c. All the others leave it out. A small change in an actinide's spin doesn't show that the coupling matters little.", "The moments on plutonium are the spins alone, without the orbital moment, which opposes the spin and is usually as large or larger. The real moments on plutonium, and their order, may be quite different, or they may vanish.", "In our tests on UO₂, CeO₂ and CeF₃, the gap in r²SCAN+U was about 1 to 3 eV too narrow (against the measured gaps in Chen and Kaltsoyannis, J. Phys. Chem. C 126, 11426, 2022; Lukens et al., Chemical Science, 2023; and Itoh et al., Journal of Luminescence, 2009)."], "caution": "Some of these results are doubtful; see the notes after them.", "values": {"magnetic_order": "ferromagnetic", "kind_of_order_is_decided_in_this_method": true, "net_moment_μB_per_formula_unit": 3.0, "magnetisation_T": 0.2, "site_moments_μB": {"Pu": 2.76, "O2": -0.1, "O4": -0.05}, "with_spin_orbit": {"sizes_of_spin_moments_μB": {"Pu": 2.57}, "net_spin_moment_μB_per_formula_unit": 2.84}, "without_it_on_the_same_k_points": {"sizes_of_spin_moments_μB": {"Pu": 2.76}, "net_spin_moment_μB_per_formula_unit": 3.0}, "list_of_orders": [{"order": "spins opposed in none of the Pu–Pu pairs at 3.89 Å, all at 6.85 Å and none at 6.88 Å", "energy_meV_per_magnetic_atom": -0.4}, {"order": "spins opposed in none of the Pu–Pu pairs at 3.89 Å, none at 6.85 Å and all at 6.88 Å", "energy_meV_per_magnetic_atom": -0.1}, {"order": "parallel spins", "energy_meV_per_magnetic_atom": 0}, {"order": "spins opposed in none of the Pu–Pu pairs at 3.89 Å, all at 6.85 Å and all at 6.88 Å", "energy_meV_per_magnetic_atom": 0.2}, {"order": "spins opposed in all of the Pu–Pu pairs at 3.89 Å, none at 6.85 Å and all at 6.88 Å", "energy_meV_per_magnetic_atom": 15.3}]}, "structure": {"cell": {"a": 13.707, "b": 7.774, "c": 7.977, "beta": 125.4}, "sites": [["Rb", "4i", 0.4027, 0, 0.6696], ["U", "2a", 0, 0, 0], ["U", "2c", 0, 0, 0.5], ["Pu", "4e", 0.25, 0.25, 0], ["O", "4i", 0.0626, 0, 0.3004], ["O", "4i", 0.3196, 0, 0.0695], ["O", "8j", 0.1202, 0.1855, 0.6747], ["O", "8j", 0.1231, 0.1943, 0.0615]], "relaxed_in": "r²SCAN+U (U = 1 eV on uranium and 1 eV on Pu)", "starting_structure": "a calculated one from the Alexandria database"}, "ground_state": {"method": "r²SCAN+U", "program": "dft", "energy_above_hull_meV_per_atom": 107}, "notes_on_the_results": {"notes": ["By their coarse meshes of k-points, the list's energies can be several meV off.", "The crystal's relaxation began in space group Imma with 18 atoms in the primitive cell, and didn't keep that symmetry.", "This is the lowest state found from 11 collinear starts. The list's distances and energies, per Pu, are from rougher runs with fewer k-points, on the structure relaxed from parallel spins. With the full k-points, and relaxed only where that promised a gain, the best other state lies 0.5 meV per Pu higher. The list leaves out further states, from +8.3 up.", "The electrons with a U may settle in several states, and this is the lowest that a search found in this cell. The orbitals with a U have less symmetry than the starting structure, and the atoms were free to follow. An order of f orbitals can distort a crystal far more here than it really does. A run that starts from free atoms' orbitals, with high parallel spins, ends instead in another insulating state. That lies 14 meV per atom above the lowest state that a search of the orbitals finds, with both on a starting guess that a learned potential had relaxed and DFT hadn't."]}}